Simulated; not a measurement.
{"formula": "ZnInF3", "space_group": "Cmcm", "property": "relaxed structure and formation energy", "method": {"name": "r²SCAN+rVV10", "program": "dft", "known_error": "On layered crystals in our tests, it missed measured formation enthalpies by 0.08 eV per atom and volumes by 1.9% on average; but in 131 F-rich crystals, r²SCAN+rVV10, mostly without a U, made every volume smaller than the measured one, by 6% on average. Its competing phases and elements may have used any of our builds. Put on one zero, their energies agreed within 0.13 meV per atom in nine of ten, but about one magnetic run in fifty ended in another state."}, "notes": ["A learned potential took the relaxation's first steps, and DFT finished it. No distortion of lower symmetry was looked for, except any that an order of spins or orbitals brings, so the crystal may be unstable against one.", "The hull is built from a list of measured and predicted phases of these elements, in the same method. Most of those were relaxed by a learned potential and then loosely by DFT, which in a few left the potential's cell as it was.", "A label such as F1 counts that element's sites, in the structure's order.", "The formation energy is relative to hcp Zn, fcc In and F₂ molecules."], "caution": "Some of these results are doubtful; see the notes after them.", "structure": {"cell": {"a": 3.033, "b": 12.036, "c": 7.933}, "sites": [["Zn", "4a", 0, 0, 0], ["In", "4c", 0, 0.2834, 0.25], ["F", "4c", 0, 0.9673, 0.25], ["F", "8f", 0, 0.3876, 0.514]], "relaxed_in": "r²SCAN+rVV10", "before_relaxation": {"source": "a calculated one from the Alexandria database", "space_group": "Cmcm", "cell": {"a": 3.191, "b": 12.285, "c": 8.066}, "sites": [["Zn", "4a", 0, 0, 0], ["In", "4c", 0, 0.2846, 0.25], ["F", "4c", 0, 0.9565, 0.25], ["F", "8f", 0, 0.3912, 0.522]]}}, "values": {"formation_energy_eV_per_atom": -2.267, "energy_above_hull_meV_per_atom": 62, "cohesive_energy_eV_per_atom": 3.66, "band_gap_eV": 0.43, "gap_is_direct": true, "least_direct_gap_eV": 0.43, "density_g_per_cm3": 5.44, "volume_Å3_per_atom": 14.48, "magnetic_order": "none", "dimensions_of_bonding": 2, "is_polar": false, "nearest_neighbours_Å": {"Zn–F": 2.02, "In–F": 2.44}, "neighbours": {"Zn": "6 F (2 at 2.02 and 4 at 2.04 Å) [ZnF₆ octahedron, angles 84 to 96°]", "In": "4 F (2 at 2.44 and 2 at 2.68 Å) and 2 In at 3.03 Å [InF₄, all to one side, with angles of 65, 69 and 118°; 4 more F at 3.17 Å]", "F1": "2 Zn at 2.02 Å (158° apart) and 2 In at 2.68 Å", "F2": "2 Zn at 2.04 Å (96° apart) and 1 In at 2.44 Å"}, "shortest_distances_of_other_pairs_Å": {"Zn–Zn": 3.03, "Zn–In": 3.61}, "lowest_mixture_of_other_formulas": [{"formula": "ZnF2", "space_group": "P4_2/mnm", "share_of_atoms": 0.6, "formation_energy_eV_per_atom": -2.619, "structure_is_from": "the Materials Project"}, {"formula": "InF3", "space_group": "Pnma", "share_of_atoms": 0.267, "formation_energy_eV_per_atom": -2.841, "structure_is_by_analogy": true}, {"formula": "In", "share_of_atoms": 0.133}], "energy_above_that_mixture_meV_per_atom": 62}, "notes_on_the_results": {"notes": ["With a gap as narrow as this crystal's, r²SCAN+rVV10 can put the wrong valley lowest, as it does in Ge.", "Through its 6 F, Zn shares edges with 2 Zn and 4 In, and corners with 2 Zn (Zn–F–Zn 158°). Through its 4 F, In shares edges with 4 Zn, and corners with 2 In (In–F–In 69°).", "The strongest bonds, judged by their lengths, form layers, and the shortest contact between those is In–F at 3.17 Å.", "The InF₃ in the mixture lies 9 meV per atom below a measured form, which is in space group R-3c (COD 1535574).", "Another structure of this formula, one built by analogy with a form of TlZnF₃, in space group Pm-3m, lies 3 meV per atom above the crystal, which counts as a tie, and its volume is about 5% smaller.", "No moments survive from a start with parallel spins.", "The band gap is direct, at a point near k = (0.5, 0.52, 0.38). Here k is in the reciprocal axes of the conventional cell.", "In r²SCAN+rVV10, a gap as narrow as this crystal's is often half the real one, or less."]}, "run_times": {"relaxation_and_ground_state": ["The learned potential PET-MAD, first guess at the structure, which DFT may not use (10 atoms): 15 s on 4 vCPUs (AMD EPYC).", "r²SCAN+rVV10 single point (10 atoms, 81 k-points, spin-polarised): 13 s on 4 vCPUs (AMD EPYC).", "r²SCAN+rVV10 relaxation (10 atoms, 81 k-points, 9 steps): 21 s on 4 vCPUs (AMD EPYC).", "r²SCAN+rVV10 relaxation (10 atoms, 270 k-points, 7 steps): 13 s on 16 vCPUs (AMD EPYC).", "r²SCAN+rVV10 single point with band energies (10 atoms, 160 k-points, bands at 182 k-points): 10 s on 16 vCPUs (AMD EPYC).", "r²SCAN+rVV10 single point with band energies, 5 runs (10 atoms, 160 k-points): from 10 s (bands at 18 k-points) to 14 s (bands at 24 k-points) on 4 vCPUs (AMD EPYC), summing to 58 s.", "Together these used 13 vCPU-minutes."]}}